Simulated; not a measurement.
{"material": "amorphous SiO₂/largely crystalline HfO₂ with an oxide layer of 50% Ba and 50% Tl, at 10.9×10¹⁴ cations/cm²", "family": "thinner and thicker dipole layers between amorphous silica and largely crystalline hafnia", "design": {"dopant": "Tl", "codopant": "Ba", "share": 50, "cations": 12}, "added_cations_1e14_per_cm2": {"Ba": 5.44, "Tl": 5.44}, "method": "Learned potentials made this structure. NEP89 quenched the two films, and PET-MAD relaxed them, and then, with every mass set to 25 u, melted the middle of the stack at 5000 K, held it at 3200 K for 4.5 ps, cooled it to 1400 K in 9 ps and then to 100 K, and relaxed it. r²SCAN at 500 eV (PAW, Γ point, dipole correction) then relaxed it for up to 12 steps, towards 0.12 eV/Å. Atoms tagged 0 stayed where the potentials put them, and those tagged 2 moved as one body. The undoped stacks' and crystalline oxides' values were calculated beforehand in the DFT code, with the same PAW files. A threshold shift is the vacuum step of a blank, which is the same stack with a layer of HfO₂, less this stack's. The blank's layer has as many cations as this one. What HSE06 adds to the blank is taken from a blank with eight. No cell was tested for whether bonds still join the silica to the hafnia.", "check_against_measurements": "At this dose the method failed its check. With La, Al and Y, mean shifts from the blank were 0.37 V off, where predicting no shift gives 0.29, though the three came out in the measured order. From the stack with no layer, which wasn't the check's zero, they were 0.20 V off. The measured values were interpolated or scaled from other doses, and the other elements and quantities are unchecked at this one. No measured shift was compared for Ba. No measured shift was compared for Tl.", "limits": "There is no silicon channel, gate metal or fixed charge, and the layer was put at the interface by hand. The potentials have no explicit long-range electrostatics. PET-MAD's energies favour large dipoles more than r²SCAN's do, so it probably exaggerates differences between layers. The slab's free faces can set its gap. The melt's height is fixed by an assumed volume for each oxide, which the added thickness mostly repeats.", "note": "This is one small glass. Its step scatters from glass to glass by 0.6 to 1.2 V, depending on the layer, so only the mean of many is a prediction. A state's shares are as the DFT code divides it among the atoms, and another division would give other shares.", "zero_of_the_shifts": "The blank only adds HfO₂ to HfO₂, which should shift nothing, yet its vacuum step lies 0.41 ± 0.05 V from that of the stack with no layer, for an unknown cause. So the zero of these shifts is unsure by about that much, and those from the blank were mostly more negative than the measured ones.", "threshold_shift_of_all_cells_V": {"mean": -1.543, "standard_error": 0.081, "cells": 124, "mean_from_the_stack_with_no_layer": -1.138}, "r2SCAN": {"vacuum_step_hafnia_less_silica_eV": -1.198, "slab_gap_eV": 2.919, "highest_filled_state_shares": {"Si": 0.01, "O": 0.58, "Hf": 0.01, "Tl": 0.38, "Ba": 0.03}, "lowest_empty_state_shares": {"Si": 0.01, "O": 0.24, "Hf": 0.01, "Tl": 0.72, "Ba": 0.02}, "threshold_shift_V": -0.167, "largest_force_left_eV_per_angstrom": 0.365, "dopants": {"Ba": {"effective_coordination_number": 4.74, "oxygen_bond_angstrom": 2.677, "share_of_its_oxygens_on_Si": 0.42, "share_of_its_oxygens_on_Hf": 0.5}, "Tl": {"effective_coordination_number": 2.43, "oxygen_bond_angstrom": 2.434, "share_of_its_oxygens_on_Si": 0.33, "share_of_its_oxygens_on_Hf": 0.53}}, "Si_O_Si_bridges": 45, "oxygens_on_one_Si": 6, "O_O_bonds": 0}, "structure_from_the_learned_potentials": {"cell_angstrom": [10.5, 10.5, 31.0], "elements": "Si O O O O Si Si O O O Si O Si O O Si Si O Si Si O O O O O O O Si O O Si O O O O O O O Si O Si Si O O Si O Si O O O O Si O O O O Si O O O Si O O Si O O Si O O Si Si Si O O O O Hf O O Hf Hf O O O O O Hf O O O O O Hf O O O Hf O O O O O O Hf O O Hf Hf Hf O O O O O Hf O O Hf Hf Hf O O Hf O O Hf O O O O Hf Hf O O Hf O Hf O Hf Hf O Hf Hf O Tl Tl Ba Tl O O O Ba Tl O Tl Ba O Ba Ba Ba Tl O O O O", "tags": "111110100100100011010101010011010011110010011010100100100001111001011011112111211211121112121122212211112122121221111112222221212122112222122222111111111111111111111", "positions_angstrom": [[7.892, 1.189, 12.193], [6.612, 8.628, 12.178], [2.563, 0.018, 11.677], [8.612, 10.269, 11.913], [7.981, 4.613, 12.807], [1.683, 9.349, 5.91], [9.172, 6.911, 9.602], [3.358, 4.165, 8.506], [4.925, 0.256, 5.668], [8.329, 8.184, 10.213], [9.61, 0.079, 6.095], [5.833, 0.377, 8.135], [3.095, 1.509, 11.262], [0.012, 7.313, 8.787], [5.95, 8.423, 5.339], [5.747, 9.278, 8.405], [7.668, 2.89, 9.752], [1.89, 2.563, 11.421], [7.364, 8.308, 6.183], [5.088, 0.932, 13.494], [2.105, 6.207, 7.754], [0.197, 4.195, 12.396], [8.967, 1.576, 5.917], [0.633, 8.584, 11.576], [4.511, 8.769, 7.459], [5.339, 8.726, 9.857], [7.072, 8.589, 7.766], [4.584, 9.181, 5.865], [9.022, 2.199, 12.742], [9.821, 6.324, 10.996], [1.116, 0.447, 8.216], [4.388, 1.752, 12.238], [8.209, 4.13, 6.607], [3.106, 8.949, 5.187], [8.969, 7.886, 12.826], [2.912, 4.637, 12.559], [7.202, 1.711, 10.841], [4.684, 9.842, 13.414], [8.014, 2.541, 6.839], [8.266, 6.064, 8.507], [8.123, 8.751, 11.717], [0.682, 6.831, 7.382], [0.907, 7.991, 6.304], [2.676, 8.536, 9.953], [5.253, 8.368, 12.995], [1.533, 2.036, 8.201], [10.404, 7.255, 12.234], [8.243, 2.182, 8.411], [1.669, 5.041, 10.266], [2.145, 10.183, 7.222], [6.48, 2.259, 6.431], [1.67, 9.492, 10.773], [10.131, 0.107, 7.652], [10.202, 5.732, 6.726], [6.723, 0.996, 13.332], [7.892, 6.78, 6.014], [8.597, 5.654, 6.958], [3.987, 2.076, 7.241], [8.492, 9.428, 5.775], [8.95, 3.595, 10.509], [1.657, 4.168, 11.683], [3.954, 6.338, 9.702], [6.435, 3.849, 9.564], [5.31, 1.259, 6.872], [0.48, 10.253, 5.216], [3.616, 1.754, 9.754], [3.064, 2.584, 8.439], [0.968, 10.463, 9.731], [4.232, 7.649, 11.923], [2.675, 5.5, 9.074], [4.064, 7.834, 10.318], [9.148, 3.749, 12.124], [3.576, 10.494, 22.151], [0.482, 2.707, 21.326], [1.921, 9.334, 23.999], [9.228, 8.485, 20.763], [7.58, 9.505, 20.419], [3.746, 5.328, 22.098], [8.919, 9.334, 23.997], [3.094, 9.202, 20.421], [2.013, 6.432, 21.624], [3.671, 9.007, 25.812], [3.76, 7.761, 21.664], [0.036, 5.664, 22.124], [0.244, 0.288, 22.211], [1.916, 1.361, 23.797], [7.82, 2.56, 18.965], [8.85, 5.888, 19.931], [8.77, 0.679, 19.941], [5.42, 4.082, 23.997], [8.501, 3.211, 20.959], [8.921, 4.085, 24.001], [5.444, 6.645, 21.693], [3.353, 8.398, 18.617], [3.669, 1.315, 25.752], [0.169, 6.567, 25.762], [3.671, 10.446, 24.281], [5.967, 6.842, 17.094], [7.17, 6.566, 25.757], [1.921, 4.085, 23.996], [1.522, 5.236, 20.024], [5.284, 9.846, 20.17], [5.758, 6.626, 19.716], [5.283, 1.081, 21.481], [0.172, 3.756, 25.811], [6.954, 8.064, 21.784], [5.42, 7.861, 25.387], [0.169, 10.448, 24.282], [7.357, 6.015, 18.338], [7.168, 3.756, 25.813], [2.115, 0.435, 19.965], [0.169, 9.009, 25.81], [8.918, 1.362, 23.801], [3.752, 2.435, 21.418], [10.196, 4.324, 20.349], [7.234, 0.414, 22.077], [1.455, 8.067, 20.691], [9.18, 1.5, 21.728], [8.672, 6.842, 21.74], [8.919, 7.862, 25.388], [8.921, 6.613, 23.803], [3.671, 6.565, 25.759], [5.419, 2.61, 25.387], [5.417, 1.361, 23.801], [0.169, 1.315, 25.754], [2.014, 1.448, 21.685], [7.168, 9.007, 25.812], [4.581, 1.555, 14.855], [5.418, 6.609, 23.804], [10.292, 9.607, 16.628], [8.92, 2.61, 25.387], [1.919, 7.863, 25.391], [6.903, 4.13, 18.151], [7.131, 5.506, 22.185], [0.17, 5.2, 24.288], [5.421, 9.332, 23.995], [3.671, 5.199, 24.286], [7.17, 1.314, 25.758], [5.339, 8.292, 18.285], [7.17, 5.197, 24.286], [1.918, 6.613, 23.806], [1.92, 2.61, 25.383], [7.171, 10.448, 24.284], [3.67, 3.756, 25.811], [1.435, 4.63, 17.274], [2.755, 6.047, 14.415], [0.478, 1.092, 18.061], [3.422, 9.046, 15.701], [7.66, 1.402, 17.422], [9.81, 3.376, 18.643], [0.71, 6.733, 13.467], [5.458, 4.551, 11.601], [0.514, 9.73, 14.458], [7.368, 8.65, 18.636], [2.178, 2.32, 14.673], [7.769, 9.854, 16.164], [5.456, 7.415, 14.228], [0.06, 7.763, 18.414], [4.839, 1.731, 17.41], [7.719, 6.207, 14.793], [4.023, 4.173, 19.739], [5.255, 9.712, 16.903], [8.766, 6.424, 17.063], [2.349, 2.554, 17.016], [6.074, 2.004, 19.921]]}, "structure_after_r2SCAN": {"cell_angstrom": [10.5, 10.5, 31.0], "elements": "Si O O O O Si Si O O O Si O Si O O Si Si O Si Si O O O O O O O Si O O Si O O O O O O O Si O Si Si O O Si O Si O O O O Si O O O O Si O O O Si O O Si O O Si O O Si Si Si O O O O Hf O O Hf Hf O O O O O Hf O O O O O Hf O O O Hf O O O O O O Hf O O Hf Hf Hf O O O O O Hf O O Hf Hf Hf O O Hf O O Hf O O O O Hf Hf O O Hf O Hf O Hf Hf O Hf Hf O Tl Tl Ba Tl O O O Ba Tl O Tl Ba O Ba Ba Ba Tl O O O O", "tags": "111110100100100011010101010011010011110010011010100100100001111001011011112111211211121112121122212211112122121221111112222221212122112222122222111111111111111111111", "positions_angstrom": [[7.892, 1.325, 12.149], [6.576, 9.012, 11.987], [2.543, 0.09, 11.718], [8.659, 10.478, 11.683], [8.02, 4.762, 12.776], [1.683, 9.349, 5.91], [9.151, 6.962, 9.584], [3.358, 4.165, 8.506], [4.925, 0.256, 5.668], [8.337, 8.287, 10.122], [9.61, 0.079, 6.095], [5.833, 0.377, 8.135], [3.119, 1.558, 11.312], [0.012, 7.313, 8.787], [5.95, 8.423, 5.339], [5.747, 9.278, 8.405], [7.664, 3.0, 9.711], [1.949, 2.642, 11.49], [7.364, 8.308, 6.183], [5.155, 0.979, 13.556], [2.105, 6.207, 7.754], [0.206, 4.28, 12.363], [8.967, 1.576, 5.917], [0.71, 8.605, 11.743], [4.511, 8.769, 7.459], [5.34, 8.673, 9.829], [7.072, 8.589, 7.766], [4.584, 9.181, 5.865], [9.011, 2.334, 12.716], [9.764, 6.435, 11.018], [1.116, 0.447, 8.216], [4.407, 1.771, 12.297], [8.209, 4.13, 6.607], [3.106, 8.949, 5.187], [8.848, 8.122, 12.737], [2.866, 4.865, 12.474], [7.127, 1.923, 10.865], [4.743, 9.886, 13.54], [8.014, 2.541, 6.839], [8.266, 6.064, 8.507], [8.101, 8.979, 11.571], [0.682, 6.831, 7.382], [0.907, 7.991, 6.304], [2.712, 8.529, 10.1], [5.437, 8.509, 12.987], [1.533, 2.036, 8.201], [10.252, 7.378, 12.28], [8.243, 2.182, 8.411], [1.597, 5.028, 10.186], [2.145, 10.183, 7.222], [6.48, 2.259, 6.431], [1.688, 9.516, 10.85], [10.131, 0.107, 7.652], [10.202, 5.732, 6.726], [6.775, 1.064, 13.314], [7.892, 6.78, 6.014], [8.597, 5.654, 6.958], [3.987, 2.076, 7.241], [8.492, 9.428, 5.775], [8.963, 3.688, 10.463], [1.653, 4.24, 11.639], [3.924, 6.321, 9.781], [6.456, 3.981, 9.49], [5.31, 1.259, 6.872], [0.48, 10.253, 5.216], [3.607, 1.783, 9.783], [3.064, 2.584, 8.439], [0.991, 10.398, 9.718], [4.395, 7.669, 12.01], [2.675, 5.5, 9.074], [4.101, 7.81, 10.412], [9.152, 3.863, 12.08], [3.936, 10.714, 22.489], [0.84, 2.933, 21.628], [2.276, 9.561, 24.342], [9.617, 8.682, 21.142], [7.993, 9.711, 20.797], [4.116, 5.52, 22.427], [9.274, 9.561, 24.34], [3.394, 9.407, 20.827], [2.379, 6.602, 21.968], [4.026, 9.235, 26.154], [4.109, 7.962, 22.031], [0.38, 5.856, 22.451], [0.59, 0.528, 22.554], [2.272, 1.588, 24.14], [8.164, 2.783, 19.253], [9.192, 6.121, 20.211], [9.139, 0.907, 20.28], [5.775, 4.309, 24.34], [8.851, 3.443, 21.259], [9.276, 4.313, 24.344], [5.8, 6.855, 22.03], [3.698, 8.659, 19.027], [4.025, 1.542, 26.094], [0.524, 6.794, 26.105], [4.027, 10.674, 24.624], [6.206, 7.161, 17.422], [7.525, 6.793, 26.1], [2.276, 4.313, 24.339], [1.869, 5.451, 20.345], [5.672, 10.048, 20.517], [6.112, 6.853, 20.049], [5.646, 1.296, 21.791], [0.528, 3.983, 26.153], [7.321, 8.268, 22.126], [5.775, 8.088, 25.73], [0.524, 10.676, 24.625], [7.67, 6.302, 18.602], [7.524, 3.983, 26.155], [2.429, 0.642, 20.332], [0.524, 9.236, 26.153], [9.273, 1.589, 24.143], [4.112, 2.641, 21.751], [10.535, 4.538, 20.642], [7.598, 0.643, 22.413], [1.793, 8.245, 21.066], [9.536, 1.746, 22.066], [9.022, 7.023, 22.075], [9.274, 8.089, 25.731], [9.276, 6.84, 24.146], [4.026, 6.793, 26.102], [5.774, 2.837, 25.73], [5.773, 1.588, 24.144], [0.525, 1.543, 26.096], [2.361, 1.682, 22.034], [7.523, 9.234, 26.154], [4.735, 1.685, 14.913], [5.773, 6.836, 24.146], [10.765, 9.733, 16.964], [9.275, 2.838, 25.729], [2.274, 8.09, 25.734], [7.285, 4.387, 18.44], [7.479, 5.708, 22.521], [0.525, 5.428, 24.631], [5.776, 9.559, 24.338], [4.026, 5.426, 24.629], [7.526, 1.542, 26.101], [5.68, 8.643, 18.744], [7.526, 5.425, 24.628], [2.274, 6.84, 24.149], [2.275, 2.838, 25.726], [7.526, 10.676, 24.627], [4.025, 3.984, 26.154], [1.916, 4.761, 17.64], [2.24, 5.871, 14.449], [0.831, 1.266, 18.413], [4.345, 8.136, 16.007], [8.047, 1.602, 17.72], [10.18, 3.583, 18.939], [0.229, 6.727, 13.65], [5.491, 4.558, 11.625], [1.346, 9.388, 15.019], [7.771, 8.826, 19.023], [2.378, 2.316, 14.986], [8.206, 9.896, 16.58], [5.958, 7.587, 14.165], [0.44, 7.884, 18.814], [5.248, 1.894, 17.48], [8.182, 6.285, 14.853], [4.478, 4.323, 20.053], [5.662, 9.914, 17.248], [9.03, 6.744, 17.278], [2.708, 2.655, 17.268], [6.415, 2.215, 20.208]]}, "run_times": ["melt and quench of 2 cells with the learned potential PET-MAD, 64 runs (165 atoms): 3,746 to 5,618 s each on 4 vCPUs (AMD EPYC).", "r²SCAN relaxation, 124 runs (165 atoms): 135 to 843 s each on 16 vCPUs (AMD EPYC, Intel Xeon).", "HSE06 single point, 4 runs (165 atoms): 507 to 550 s each on 16 vCPUs (AMD EPYC)."]}